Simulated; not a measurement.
{"formula": "TaCoNiRh", "space_group": "Pmmm", "property": "magnetic moments under pressure", "method": {"name": "r²SCAN, from cells of slightly less and more volume with the shape and atoms relaxed, at 0 K", "program": "dft", "known_error": "In our tests of r²SCAN on three strongly magnetic metals, the net moment's fall with pressure was within 12% of the measured one in two of them, but three times too small in YFe₂, and in 29 crystals whose d ln m/d ln V was 1 or more, another meta-GGA found no magnetic order in half, and typically differed by a factor of two in the rest."}, "notes": ["The values leave out spin–orbit coupling.", "The remaining notes are on the crystal's structure and ground state.", "r²SCAN puts the magnetic metals Cr, Fe and Co too low in energy beside many of their compounds, so one that has been made can seem unstable, most of all where that element is among its competing phases.", "r²SCAN can give a metal moments that are too large, or that the real one lacks, and can choose the wrong order."], "values": {"log_moment_slope_with_log_volume": 1.86, "hydrostatic_bulk_modulus_GPa": 251}, "structure": {"cell": {"a": 3.662, "b": 3.723, "c": 3.771}, "sites": [["Ta", "1a", 0, 0, 0], ["Co", "1f", 0.5, 0.5, 0], ["Ni", "1g", 0, 0.5, 0.5], ["Rh", "1d", 0.5, 0, 0.5]], "relaxed_in": "r²SCAN", "starting_structure": "a calculated one from the Alexandria database"}, "ground_state": {"method": "r²SCAN", "program": "dft", "energy_above_hull_meV_per_atom": 12, "magnetic_order": "ferromagnetic"}, "notes_on_the_results": {"notes": ["With 2% less and more volume (steps of 0.02 in ln V), and the shape and atoms relaxed, in the same magnetic order, the pressure changes by +5.25 and −4.77 GPa, which is a bulk modulus of 251 GPa. Each 1% of volume changes a by 0.33%, b by 0.38% and c by 0.29%.", "The integral of the spin density's size, which is 0.48 μB per atom, changes by −3.68% when squeezed and by +3.75% when stretched, so d ln m/d ln V is 1.86. The net moment changes by −0.006 and +0.005 μB per formula unit."]}, "run_times": {"this_property": ["r²SCAN relaxation in a fixed cell, 6 runs (4 atoms, 4,056 k-points, spin-polarised, 1 step): 12 to 26 s each on 16 vCPUs, summing to 1.9 min."]}}